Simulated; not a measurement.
{"formula": "InBr", "space_group": "Cmcm", "property": "the electronic permittivity and Born charges in a chosen functional, on the same structure", "method": {"name": "the electrons' response, starting from the crystal as relaxed in r²SCAN+rVV10", "program": "our DFT code", "settings": {"functional": "pbesol"}, "run_in": "PBEsol", "as_run": ["Our DFT code calculated the response to a field by perturbation theory in PBEsol, on the structure from r²SCAN+rVV10."], "by_quantity": ["birefringence: PBEsol, on the structure from r²SCAN+rVV10, of the electrons alone, at long wavelengths; in size", "electronic permittivity: PBEsol, on the structure from r²SCAN+rVV10", "refractive index: PBEsol, on the structure from r²SCAN+rVV10, of the electrons alone, at long wavelengths"], "in_general": "Perturbation theory in the chosen functional, with no U, gives the electrons' response to a uniform field, with local fields and exchange and correlation. The structure and magnetic order stay the ground state's, so a difference between functionals is the electrons' alone. Against about 20 crystals' measurements, the mean permittivity in PBEsol was typically 10% high, in r²SCAN 4% high and in HSE06 2% off, more at narrow gaps. Our DFT code, or in a repeat VASP, gives the permittivity and the Born charges, and our own scripts impose the crystal's symmetry and the charges' sum rule, and take square roots for the indices."}, "notes": ["Our DFT code calculated the response to a field by perturbation theory in PBEsol, on the structure from r²SCAN+rVV10."], "values": {"electronic_permittivity_in_PBEsol": 8.33, "refractive_index_in_PBEsol": 2.886, "birefringence_in_PBEsol": 0.376}, "structure": {"cell": {"a": 4.515, "b": 12.204, "c": 4.516}, "sites": [["In", "4c", 0, 0.1041, 0.25], ["Br", "4c", 0, 0.3482, 0.25]], "relaxed_in": "r²SCAN+rVV10", "starting_structure": "a measured one from the Crystallography Open Database"}, "notes_on_the_results": {"notes": ["Electronic permittivity ε∞, with the ions held: 7.21 along a, 8.40 along b and 9.37 along c, with a mean of 8.33. Well below the gap and above the vibrations, the mean gives a refractive index of 2.886, and the birefringence is 0.376.", "Born charges in e, as means over directions: In +2.35, Br −2.35."]}, "run_times": {"this_calculation": ["Our DFT code, PBEsol single point (4 atoms, 200 k-points): 4 s on 4 vCPUs (Intel Xeon).", "Our DFT code, PBEsol DFPT permittivity and Born charges with their ground state (4 atoms, 200 k-points, 1,920-point k-mesh for the field's response in a reduced basis): 3.3 min on 4 vCPUs (AMD EPYC).", "Together these used 13 vCPU-minutes."]}}